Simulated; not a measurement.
{"formula": "Ca6AgAl2", "space_group": "Immm", "property": "relaxed structure and formation energy", "method": {"name": "r²SCAN", "program": "dft", "known_error": "On alloys and other crystals with few anions or none in our tests, it missed measured formation enthalpies by 0.05 eV per atom and volumes by 1.5% on average. Its competing phases and elements may have used any of our builds. Put on one zero, their energies agreed within 0.13 meV per atom in nine of ten, but about one magnetic run in fifty ended in another state."}, "notes": ["A learned potential took the relaxation's first steps, and DFT finished it. No distortion of lower symmetry was looked for, except any that an order of spins or orbitals brings, so the crystal may be unstable against one.", "The hull is built from a list of measured and predicted phases of these elements, in the same method. Most of those were relaxed by a learned potential and then loosely by DFT, which in a few left the potential's cell as it was.", "In our tests the cohesive energies of 22 transition metals missed by 0.4 eV per atom on average, and a compound carries its elements' errors in proportion.", "The states at the Fermi level are averaged over about 0.1 eV.", "A label such as Ca1 counts that element's sites, in the structure's order.", "The formation energy is relative to fcc Ca, fcc Ag and fcc Al.", "Our list of phases has no other structure of this formula, so none was compared.", "r²SCAN can give a metal moments that are too large, or that the real one lacks, and can choose the wrong order."], "caution": "Some of these results are doubtful; see the notes after them.", "structure": {"cell": {"a": 10.121, "b": 10.239, "c": 11.231}, "sites": [["Ca", "8l", 0, 0.2985, 0.3294], ["Ca", "8m", 0.1978, 0, 0.2448], ["Ca", "8n", 0.1792, 0.2683, 0], ["Ag", "2a", 0, 0, 0], ["Ag", "2c", 0.5, 0.5, 0], ["Al", "4e", 0.3604, 0, 0], ["Al", "4j", 0.5, 0, 0.3841]], "relaxed_in": "r²SCAN", "before_relaxation": {"source": "a calculated one from the Alexandria database", "space_group": "Immm", "cell": {"a": 10.117, "b": 10.276, "c": 11.123}, "sites": [["Ca", "8l", 0, 0.2946, 0.3282], ["Ca", "8m", 0.2011, 0, 0.2467], ["Ca", "8n", 0.1802, 0.2669, 0], ["Ag", "2a", 0, 0, 0], ["Ag", "2c", 0.5, 0.5, 0], ["Al", "4e", 0.3623, 0, 0], ["Al", "4j", 0.5, 0, 0.3832]]}}, "values": {"formation_energy_eV_per_atom": -0.138, "energy_above_hull_meV_per_atom": 84, "cohesive_energy_eV_per_atom": 2.64, "band_gap_eV": 0.0, "states_at_fermi_level_per_eV_per_atom": 0.86, "unenhanced_sommerfeld_coefficient_mJ_per_K2_per_mol_of_atoms": 2.03, "density_g_per_cm3": 2.3, "volume_Å3_per_atom": 32.33, "magnetic_order": "ferromagnetic", "kind_of_order_is_decided_in_this_method": false, "net_moment_μB_per_formula_unit": 0.1, "dimensions_of_bonding": 3, "is_polar": false, "nearest_neighbours_Å": {"Al–Al": 2.6, "Ca–Al": 3.15, "Ca–Ag": 3.29}, "neighbours": {"Ca1": "3 Al (2 at 3.15 and 1 at 3.16 Å), 1 Ag at 3.61 Å and 10 Ca at 3.77 to 4.13 Å", "Ca2": "2 Al at 3.20 and 3.44 Å, 2 Ag at 3.40 and 3.50 Å and 9 Ca at 3.77 to 4.00 Å", "Ca3": "3 Al (2 at 3.26 and 1 at 3.30 Å), 2 Ag at 3.29 and 4.02 Å and 9 Ca at 3.63 to 4.13 Å", "Ag1": "8 Ca (4 at 3.29 and 4 at 3.40 Å)", "Ag2": "12 Ca (4 at 3.50, 4 at 3.61 and 4 at 4.02 Å) [icosahedron]", "Al1 and Al2": "1 Al at 2.60 to 2.83 Å and 8 Ca at 3.15 to 3.44 Å"}, "shortest_distances_of_other_pairs_Å": {"Ag–Al": 3.65}, "lowest_mixture_of_other_formulas": [{"formula": "Ca8Al3", "space_group": "P-1", "share_of_atoms": 0.502, "formation_energy_eV_per_atom": -0.185, "structure_is_from": "the Materials Project"}, {"formula": "Ca5Ag2Al", "space_group": "I4/mcm", "share_of_atoms": 0.444, "formation_energy_eV_per_atom": -0.252, "structure_is_from": "Alexandria"}, {"formula": "Ca4Al5", "space_group": "P6_3/mmc", "share_of_atoms": 0.054, "formation_energy_eV_per_atom": -0.315, "structure_is_by_analogy": true}], "energy_above_that_mixture_meV_per_atom": 84}, "notes_on_the_results": {"notes": ["A rougher run with slight opposed spins ended close enough in energy to parallel spins that those may not be the lowest, so the kind of order isn't decided."]}, "run_times": {"relaxation_and_ground_state": ["The learned potential PET-MAD, first guess at the structure, which DFT may not use (18 atoms): 13 s on 4 vCPUs (AMD EPYC).", "r²SCAN single point, 2 runs (18 atoms): 16 s (72 k-points, light settings) and 36 s (16 k-points, spin-polarised) on 4 vCPUs (AMD EPYC).", "r²SCAN single point, 10 runs (18 atoms): from 12 s (192 k-points) to 2.5 min (72 k-points, spin-polarised, light settings) on 16 vCPUs, summing to 6.9 min.", "r²SCAN relaxation, 3 runs (18 atoms): from 11 s (72 k-points, 4 steps) to 35 s (72 k-points, spin-polarised, 5 steps) on 16 vCPUs (AMD EPYC), summing to 72 s.", "r²SCAN single point with band energies (18 atoms, 192 k-points, bands at 90 k-points, spin-polarised): 90 s on 16 vCPUs (AMD EPYC).", "Together these used 2.6 vCPU-hours."]}}